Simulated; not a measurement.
{"property": "XPS core-level shifts at a defect", "host": "wurtzite GaN", "formula": "GaN", "space_group": "P6_3mc", "defect": "As on a site of N next to Be on a site of Ga", "symbol": "As_N–Be_Ga(-1)", "charge": -1, "series": ["Core-level shifts of As in wurtzite GaN", "Core-level shifts of Be in wurtzite GaN", "Core-level shifts of the host's atoms around a guest on a site of N next to Be on a site of Ga in wurtzite GaN"], "method": "Every value is calculated by DFT, and not measured, in the plane-wave PAW program VASP 6.6.1. The cell has 156 sites, on a lattice from r²SCAN in our DFT code, with one mean-value k-point, a cutoff of 410 eV, a finer grid for the density than usual and the PAW files As_GW, Be_GW, Ga_d_GW and N. The start is the lowest state of this charge in an earlier search of many sites, shapes and spins, in r²SCAN and HSE06. Its relaxation is in the meta-GGA r²SCAN, as a closed shell. That state's bonds, charges and core levels are used to choose at most three atoms, within 5.5 Å of the defect. On that structure, r²SCAN, the screened hybrid HSE06 and the GGA PBEsol give each one's binding energy as the difference of two total energies (ΔSCF), without and with a whole core hole. Its electron leaves the cell, the valence electrons relax, and the atoms and the other core electrons are held. The hole has no spin, and there is no spin–orbit coupling. Such an energy holds a constant of the PAW file, so only its shift is given, from a reference in the same supercell. Our own code aligns each cell with the perfect one by its far atoms' core levels, and takes out the potential of a charged defect's images, as Kumagai and Oba's point charges (Phys. Rev. B 89, 195205) in the crystal's calculated static permittivity. Bader charges are from critic2, with the smooth valence density summed in the whole density's basins, so they can differ from all-electron ones. The warm-ups start from neutral atoms' density, which in a charged cell draws a harmless warning from VASP's mixer (BRMIX).", "definitions": "A positive shift is to a higher binding energy. It's that between two peaks of one sample, with one Fermi level, in the limit of few defects. A defect that moves the Fermi level also moves all the peaks together, which isn't counted. A charged defect's own potential is counted, with no screening by free carriers or by a nearby defect of the other sign. The initial-state part is from the Kohn–Sham core level in the ground state, and the screening part is the rest, which is negative where the electrons screen the hole better than at the reference. The final state is the one that an SCF with a closed shell reached, and there are no satellites, widths or intensities. Few atoms lie beside a dilute defect, so a shift doesn't show that its peak could be seen. A small v is a vacancy.", "lab_check": "This method missed its lab check, whose mark was a mean miss of 25%. On 36 shifts of a host's atom with one or two known bonds changed, r²SCAN's mean miss was 0.63 eV, or 56% of the measured shifts' mean size (59% in HSE06 and 52% in PBEsol). Of the 34 that were measured at 0.3 eV or more, it gave 33 the right sign and 1 almost no shift, but it gave the smaller shift of Si–H in silicon the wrong sign. All are lines of O, C, Si, Ge or As, so no metal's line was checked, and none was measured at a lone defect in a bulk crystal. They are of the same bond at a surface, at an interface or in a film, where its strain, screening and charge differ. Our shift was too large in 13 of the 14 where our defect was charged (mostly O–H), and too small in 15 of the 22 where it was neutral. On 6 shifts between two forms of a guest, mostly in heavily doped or implanted samples, r²SCAN's mean miss was 2.55 eV (89%), with every sign right. Most of that miss is from two shifts in SiO₂ between forms of opposite charge, which it made about 2.5 times too large.", "known_error": "In our tests in r²SCAN, a cell about twice as large moved 35 shifts at 16 charged defects by a mean 0.02 eV (1.5% of their mean size) and at most 0.08, and 12 shifts at 6 neutral ones by a mean 0.04 eV (6%) and at most 0.15, at a deep defect in silicon. A cutoff of 600 eV with harder PAW files for the light elements moved 20 shifts by a mean 0.01 eV (0.7%). Like atoms' core levels in the perfect cells differ by up to 0.04 eV, and mostly by under 0.01, so a shift of under 0.1 eV means little. Searching 61 defects again, with three times the random moves, found a lower state at 7 of their 183 stable charges (4%).", "notes": ["This PAW file for As freezes the shallow 3d shell that holds the hole, which can put its shifts off, above all beside O or F. ", "For Be 1s, r²SCAN's initial-state shifts are rough, and so are its screening parts. The whole shifts aren't affected."], "lines": [{"line": "As 3d", "atom": "As1", "which": "the defect's own As", "neighbours_in_r²SCAN": "1 Be at 2.12 Å and 3 Ga at 2.26 Å", "Bader_charge_in_r²SCAN_e": -1.1, "against": "the line of As_Ga(+2) in the same crystal", "shift_eV": {"r²SCAN": -5.89, "HSE06": -5.98, "PBEsol": -5.47}, "agreement_between_methods": "The three methods agree on the sign. They span 0.51 eV, or 9% of their mean size.", "parts_in_r²SCAN_eV": {"initial_state": -5.98, "screening": 0.09}, "alignment_and_images_included_in_r²SCAN_eV": -1.0, "reference_sites_in_r²SCAN": [{"neighbours": "4 N at 1.83 to 1.84 Å", "Bader_charge_e": 2.1}]}, {"line": "Be 1s", "atom": "Be2", "which": "the defect's own Be", "neighbours_in_r²SCAN": "3 N at 1.78 Å and 1 As at 2.12 Å", "Bader_charge_in_r²SCAN_e": 1.68, "against": "the line of Be_Ga(-1) in the same crystal", "shift_eV": {"r²SCAN": -0.53, "HSE06": -0.54, "PBEsol": -0.49}, "agreement_between_methods": "The three methods agree on the sign. They span 0.05 eV, or 10% of their mean size.", "alignment_and_images_included_in_r²SCAN_eV": 0.07, "reference_sites_in_r²SCAN": [{"neighbours": "4 N at 1.82 to 1.83 Å", "Bader_charge_e": 1.71}]}, {"line": "Ga 2p", "atom": "Ga7", "which": "the Ga whose bonds the defect changes most, or one of several such, which is on or near a site of its own, 2.3 Å from the nearest part of the defect", "neighbours_in_r²SCAN": "3 N at 1.94 to 1.95 Å and 1 As at 2.26 Å", "Bader_charge_in_r²SCAN_e": 1.37, "against": "the line of Ga in the perfect crystal", "shift_eV": {"r²SCAN": -0.63, "HSE06": -0.65, "PBEsol": -0.6}, "agreement_between_methods": "The three methods agree on the sign. They span 0.05 eV, or 8% of their mean size.", "parts_in_r²SCAN_eV": {"initial_state": -0.38, "screening": -0.25}, "alignment_and_images_included_in_r²SCAN_eV": -0.31, "reference_sites_in_r²SCAN": [{"neighbours": "4 N at 1.95 Å", "Bader_charge_e": 1.61}]}], "structure_in_r²SCAN": {"shape": "One As lies on a 4-fold site of N, with 1 Be at 2.12 Å and 3 Ga at 2.26 Å. One Be lies 0.38 Å from a 4-fold site of Ga, with 3 N at 1.78 Å and 1 As at 2.12 Å. Those two atoms are 2.12 Å apart.", "largest_force_eV_per_Å": 0.02, "triplet_above_the_closed_shell_at_this_structure_and_k_point_eV": 2.68, "nearest_and_most_shifted_atoms": {"columns": "atom, x, y and z (Å from the defect's middle), Bader charge (e), and initial-state shift (eV; As 3d, Be 1s, Ga 2p and N 1s) from its own site in the perfect crystal, or for one of the defect's own atoms from its reference", "rows": ["As1 -0.002 -0.995 -0.365 -1.10 -5.98", "Be2 0.002 0.995 0.365 +1.68 -0.24", "N3 1.517 1.599 -0.347 -1.74 -0.83", "N4 -1.512 1.602 -0.351 -1.74 -0.83", "N5 0.000 0.720 2.128 -1.74 -0.87", "Ga6 -1.773 -2.221 0.306 +1.37 -0.38", "Ga7 1.771 -2.220 0.307 +1.37 -0.38", "Ga8 0.001 -1.198 -2.617 +1.39 -0.38", "Ga9 1.593 3.419 0.233 +1.60 -0.48", "Ga10 -1.591 3.423 0.229 +1.60 -0.48", "Ga11 1.578 1.569 2.808 +1.61 -0.46", "Ga12 -1.577 1.572 2.806 +1.61 -0.46", "Ga13 0.000 -1.146 2.729 +1.62 -0.29", "Ga14 1.551 1.549 -2.295 +1.61 -0.39", "Ga15 -3.105 0.643 0.230 +1.61 -0.36", "Ga16 3.110 0.644 0.237 +1.61 -0.36", "N17 0.004 0.689 -3.102 -1.61 -0.55"]}, "references": {"As_Ga(+2)": "One As lies on a 4-fold site of Ga, with 4 N at 1.83 to 1.84 Å.", "Be_Ga(-1)": "One Be lies on a 4-fold site of Ga, with 4 N at 1.82 to 1.83 Å."}, "primitive_cell_Å": ["3.1839 0.0000 0.0000", "-1.5920 2.7574 0.0000", "0.0000 0.0000 5.1846"], "supercell_matrix": [[3, -1, 1], [-2, -3, 2], [1, -2, -2]], "nearest_image_Å": 12.6}, "run_times": ["r²SCAN relaxation in VASP, with core levels and a triplet's single point, 3 runs (156 atoms): 820 to 1,068 s each on 16 vCPUs (AMD EPYC, Intel Xeon).", "r²SCAN relaxation of the perfect cell in VASP, with core levels (156 atoms): 701 s on 16 vCPUs (AMD EPYC).", "r²SCAN single point in VASP, and its Bader charges in critic2, 4 runs (156 atoms): 484 to 824 s each on 16 vCPUs (AMD EPYC, Intel Xeon).", "r²SCAN single points without a core hole and with each, in VASP, from a semilocal warm-up, 5 runs (156 atoms): 855 to 2,963 s each on 16 vCPUs (AMD EPYC, Intel Xeon).", "HSE06 single point without a core hole, in VASP, from a semilocal warm-up, 4 runs (156 atoms): 2,043 to 3,015 s each on 16 vCPUs (AMD EPYC, Intel Xeon).", "HSE06 single point with a core hole, in VASP, from a semilocal warm-up, 7 runs (156 atoms): 1,604 to 4,526 s each on 16 vCPUs (AMD EPYC, Intel Xeon).", "PBEsol single points without a core hole and with each, in VASP, from a semilocal warm-up, 5 runs (156 atoms): 443 to 1,596 s each on 16 vCPUs (AMD EPYC, Intel Xeon).", "PBEsol single point without a core hole, in VASP, from a semilocal warm-up (156 atoms): 181 s on 16 vCPUs (Intel Xeon)."]}